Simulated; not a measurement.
{"film": "amorphous sp²-bonded BN", "guest": "Fe", "charge": "+1", "method": "Plane-wave PAW DFT in our DFT code, at Γ, in fixed periodic cells with one added atom of the guest. Many starts were proposed by a learned potential, and r²SCAN found every structure here, with a cutoff of 330 eV, coarse grids and a held total spin. Energies are single points at those structures, with a free spin and the program's search for lower electronic states, in r²SCAN, r²SCAN+rVV10 and PBEsol at 570 eV, and in HSE06 and DD-PBE0 at 510 eV. (The cutoffs are smooth, and the program's warnings quote their upper ends, 10% higher.) Another method may prefer another site, spin or path than r²SCAN's. DD-PBE0 is PBE0 with 1/ε∞ of exact exchange, here 0.27. A full shell with a wide gap was tested for a magnetic state only in r²SCAN. There is no spin–orbit coupling, and no thermal or zero-point term. A cell's highest filled and lowest empty Kohn–Sham levels are given where they lie at the guest, shifted for its images, which can put them outside the gap.", "cells": "The film is modelled by 5 periodic cells, with no surface, which were chosen from 12 for a low energy and a wide gap. Each was built from chosen groups, with no dangling bond, by Wooten, Winer and Weaire's bond switching on our own rough springs, at a chosen 2.1 g/cm³, so its chemistry is assumed, and a deposited film has more defects. The learned potential PET-MAD-S 1.6 then relaxed each, with or without a brief anneal, and kept whichever of 20 or more local disturbances lowered it, and r²SCAN+rVV10 relaxed it to zero stress. This record uses 3 of them.", "check_against_measurements": "This film and charge haven't been checked. In the method's main check, which it missed, singly charged ions' barriers in SiO₂ and As₂Se₃ were about a quarter too low. Six looser comparisons were from 56% too low to 31% too high, and four disputed or doubtful measurements were missed by factors of 2 to 9.", "known_errors": "Cells' barriers scatter by a median 21% of their mean. A missed chain leaves a barrier too high, and a missed site too low. Searched twice as hard from another seed, 11 barriers under 2.8 eV moved by a mean of 7% (37% at worst). Higher ones are usually too high: 11 moved by a mean of 12% (39% at worst), mostly downwards. The RPA, at r²SCAN's structures, differed from 113 full shells' barriers by a mean of 4%, and VASP's r²SCAN from 14 barriers by 1%. In cells four times as large, 9 barriers at charge +1 moved by a mean of 1.4%, and 3 other saddles weren't found again. Real films have rarer and deeper traps, and other defects, than a few small cells do.", "film_alone": {"atoms_in_a_cell": {"B": 66, "N": 66}, "density_g_per_cm3": 2.14, "r²SCAN_permittivity_at_Γ_as_a_median_of_three_cells": {"static": 5.74, "optical": 3.69}, "gap_at_Γ_eV": {"r²SCAN": 2.53, "r²SCAN+rVV10": 2.5, "PBEsol": 1.99, "HSE06": 3.39, "DD-PBE0": 4.33}, "flaws_summed_over_these_cells": {"B with 4 bonds": 2}}, "definitions": "A cell's barrier is the highest top on the lowest chain of hops found that takes the guest from its lowest site to a site at least 10 Å away, and counts from the lowest site. The search, in r²SCAN, pulled the guest from the low sites in many directions, ran elastic bands between some of them, converged the saddles that mattered, and relaxed to both sides of each. The other methods were run only at the first site and r²SCAN's one or two highest tops, so they can miss their own highest. It's that atom's own barrier, with no field and no other defect. The charge is the whole cell's, and the barrier has no correction for its images. The film's strain energy is that of its atoms as they stand, with the guest taken away, over the untouched film. Its lasting change compares the last site with the first, each emptied and relaxed. Two of the film's atoms count as bonded up to 0.33 Å over their covalent radii's sum, unless both are Si, Ge, B or P and they share two or more N, O or C neighbours. A bond is listed as broken or made only if their distance also changes by over 0.5 Å, and a metal's contacts with metals, Si or Ge aren't listed.", "this_charge's_mean_energy_over_the_stablest_at_mid-gap_eV": {"HSE06": 0.07}, "mean_barrier_eV": {"r²SCAN": 1.46, "r²SCAN+rVV10": 1.47, "PBEsol": 1.44, "HSE06": 1.43, "DD-PBE0": 1.44}, "methods_spread_percent_of_r²SCAN's": 3, "methods_agree_on_the_cells'_order": true, "rates": {"about": "log₁₀ of the rate a second of such a move, from each method's mean barrier, with an assumed prefactor of 10¹³ a second, no field, and the film and the charge unchanged. An error of 0.2 eV is 1.5 powers of ten at 400 °C.", "100 °C": {"r²SCAN": -6.7, "r²SCAN+rVV10": -6.9, "PBEsol": -6.4, "HSE06": -6.3, "DD-PBE0": -6.4, "r²SCAN's_slowest_and_fastest_cells": [-10.2, -3.9]}, "400 °C": {"r²SCAN": 2.1, "r²SCAN+rVV10": 2.0, "PBEsol": 2.2, "HSE06": 2.3, "DD-PBE0": 2.2, "r²SCAN's_slowest_and_fastest_cells": [0.1, 3.6]}}, "by_cell": {"cell 1": {"search": "5 paths that a learned potential proposed, 303 pulls and 15 bands met 106 sites and 24 converged saddles, in 15,655 force calls, of which the last 4,386 gained little or nothing.", "barrier_eV": {"r²SCAN": 1.41, "r²SCAN+rVV10": 1.41, "PBEsol": 1.43, "HSE06": 1.49, "DD-PBE0": 1.5}, "r²SCAN": {"lowest_site": {"film's_bonds_changed": {"broken": {"B–N": 2}, "made": {"B–N": 3}}, "neighbours_Å": "B 2.08, N 2.14, N 2.18, N 2.28, B 2.31", "guest's_Bader_charge_e": 0.92, "cell's_moment_μB": 3.0, "guest's_Hirshfeld_moment_μB": 2.93, "highest_filled_level": {"over_the_film's_valence_edge_eV": 0.19, "share_on_the_guest": 0.74}, "film's_strain_energy_eV": -0.08}, "highest_top": {"distance_from_the_lowest_site_Å": 4.6, "film's_bonds_changed_since_then": {"broken": {"B–N": 1}}, "neighbours_Å": "B 2.14, N 2.18, N 2.21, N 2.24, B 2.26, N 2.29, B 2.37", "guest's_Bader_charge_e": 0.95, "cell's_moment_μB": 3.0, "guest's_Hirshfeld_moment_μB": 2.85, "highest_filled_level": {"over_the_film's_valence_edge_eV": -0.06, "share_on_the_guest": 0.75}, "film's_strain_energy_eV": 0.02, "atoms_within_3.6_Å_of_the_guest_xyz": "B 0.01 -0.86 1.96; N -1.18 0.36 -1.80; N -1.29 -0.26 1.78; N 1.80 1.31 -0.29; B -0.22 -0.75 -2.12; N 1.32 -0.05 1.87; B 1.38 1.00 -1.65; N 1.20 -0.39 -2.15; B 2.26 0.54 0.92; B -2.44 -0.16 0.85; N -2.60 1.04 0.06; B -2.56 0.27 -1.22; B -1.77 2.25 0.14; N 0.40 -2.86 -0.01; B -0.82 -2.68 -0.84; N -0.76 -2.12 -2.16; N 0.18 -2.21 2.44; B -1.70 1.76 -2.22; B 0.79 -2.94 1.38; N -1.30 2.81 1.43; N -1.58 2.80 -1.24; N 1.10 2.04 -2.60; B 2.27 2.70 -0.19; N -3.30 -1.24 0.58; B -0.88 2.18 2.71"}, "hops": [{"top_eV": 0.21, "neighbours_at_the_top_Å": "B 2.11, N 2.23, N 2.24, N 2.34, N 2.62", "next_site_eV": -0.02, "neighbours_there_Å": "N 2.14, B 2.17, N 2.24, N 2.24, N 2.45", "guest_moves_Å": 1.2, "film's_largest_move_Å": 0.1}, {"top_eV": 1.41, "neighbours_at_the_top_Å": "B 2.14, N 2.18, N 2.21, N 2.24, B 2.26, N 2.29, B 2.37", "next_site_eV": 0.34, "neighbours_there_Å": "N 2.01, B 2.12, N 2.12, N 2.24, N 2.29, B 2.35", "guest_moves_Å": 5.5, "film's_largest_move_Å": 0.4, "lesser_sites_passed": 4}, {"top_eV": 0.78, "neighbours_at_the_top_Å": "N 1.98, N 2.08, B 2.23, B 2.23", "next_site_eV": 0.03, "neighbours_there_Å": "N 2.06, N 2.10, N 2.16, B 2.18, N 2.21, B 2.27", "guest_moves_Å": 1.9, "film's_largest_move_Å": 0.1}, {"top_eV": 1.16, "neighbours_at_the_top_Å": "B 2.02, N 2.06, N 2.10, N 2.15, N 2.16, B 2.28, B 2.31", "next_site_eV": 0.97, "neighbours_there_Å": "N 1.96, N 2.08, N 2.14, B 2.17, B 2.21, B 2.28, N 2.40, N 2.43", "guest_moves_Å": 2.4, "film's_largest_move_Å": 0.2, "lesser_sites_passed": 2}, {"top_eV": 1.14, "neighbours_at_the_top_Å": "B 2.01, N 2.03, N 2.22, B 2.41, B 2.73", "next_site_eV": 1.05, "neighbours_there_Å": "B 2.02, N 2.16, N 2.23, B 2.35, B 2.38, N 2.39, B 2.40, N 2.46", "guest_moves_Å": 1.7, "film's_largest_move_Å": 0.3, "lesser_sites_passed": 1}], "film's_bonds_changed_at_the_end": {"broken": {"B–N": 1}}, "lasting_change_in_the_film_eV": 0.0}}, "cell 2": {"search": "111 pulls and 2 bands met 39 sites and 14 converged saddles, in 5,496 force calls, of which the last 3,796 gained little or nothing.", "barrier_eV": {"r²SCAN": 1.25, "r²SCAN+rVV10": 1.24, "PBEsol": 1.44, "HSE06": 1.15, "DD-PBE0": 1.15}, "r²SCAN": {"lowest_site": {"film's_bonds_changed": {"broken": {"B–N": 1}, "made": {"B–N": 2}}, "neighbours_Å": "N 1.97, N 2.10, B 2.11, N 2.13, B 2.19, N 2.21", "guest's_Bader_charge_e": 0.98, "cell's_moment_μB": 3.0, "guest's_Hirshfeld_moment_μB": 2.89, "highest_filled_level": {"over_the_film's_valence_edge_eV": -0.14, "share_on_the_guest": 0.66}, "lowest_empty_level": {"over_the_film's_valence_edge_eV": 1.68, "share_on_the_guest": 0.81}, "film's_strain_energy_eV": -2.17, "atoms_within_3.6_Å_of_the_guest_xyz": "N -1.32 1.04 -1.03; N -0.36 0.03 2.07; B -1.11 -0.29 -1.77; N 1.81 -0.42 1.04; B -1.83 1.16 0.35; N 0.66 -2.08 -0.34; B 1.09 -0.06 2.24; N 0.22 -0.60 -2.45; B 1.47 -1.90 0.83; B 0.97 -1.62 -1.74; B -0.61 1.52 2.34; N -1.30 2.22 1.31; B -1.17 2.37 -1.65; N -3.00 0.44 0.91; B -0.97 -1.07 2.82; B -0.28 -3.18 -0.47; N -2.29 -1.07 -2.10; N 0.04 3.11 -1.53; B 3.23 -0.53 1.20"}, "highest_top": {"distance_from_the_lowest_site_Å": 9.0, "film's_bonds_changed_since_then": "none", "neighbours_Å": "B 2.11, B 2.22, N 2.30, B 2.41, N 2.51", "guest's_Bader_charge_e": 0.9, "cell's_moment_μB": 3.0, "guest's_Hirshfeld_moment_μB": 2.97, "highest_filled_level": {"over_the_film's_valence_edge_eV": -0.18, "share_on_the_guest": 0.78}, "lowest_empty_level": {"over_the_film's_valence_edge_eV": 1.51, "share_on_the_guest": 0.74}, "film's_strain_energy_eV": -2.3, "atoms_within_3.6_Å_of_the_guest_xyz": "B -0.35 1.52 -1.41; B -1.67 -0.67 1.30; N -2.29 0.09 0.24; N -1.06 2.10 -0.23; B -0.06 -2.13 1.11; N 0.72 -2.40 -0.07; N 1.07 1.88 -1.47; N -1.09 -0.17 2.54; N -1.52 -2.14 1.03; B -2.38 1.63 0.17; N -1.03 1.01 -2.63; B -2.86 -0.98 -0.69; N 0.49 -2.01 2.44; N -2.32 -1.10 -2.01; B 2.13 -2.60 0.14; B 1.87 1.30 -2.54; N 2.68 0.15 -2.20; B -2.23 0.23 -2.67; B 1.71 3.02 -0.83; B -0.51 3.52 -0.23; B -0.53 -1.30 3.28"}, "hops": [{"top_eV": 1.18, "neighbours_at_the_top_Å": "B 2.10, N 2.30, N 2.37, B 2.48, N 2.60", "next_site_eV": 0.39, "neighbours_there_Å": "N 2.11, N 2.22, N 2.23", "guest_moves_Å": 4.5, "film's_largest_move_Å": 0.5, "lesser_sites_passed": 1}, {"top_eV": 0.52, "neighbours_at_the_top_Å": "N 2.13, B 2.20, N 2.26, N 2.31, N 2.37, N 2.62", "next_site_eV": 0.23, "neighbours_there_Å": "N 2.06, B 2.17, N 2.20, B 2.36, N 2.36, B 2.43, N 2.46", "guest_moves_Å": 1.6, "film's_largest_move_Å": 0.6}, {"top_eV": 1.14, "neighbours_at_the_top_Å": "N 2.06, B 2.09, B 2.14, N 2.17, B 2.25, N 2.32", "next_site_eV": 0.15, "neighbours_there_Å": "N 1.98, N 2.12, N 2.21", "guest_moves_Å": 3.0, "film's_largest_move_Å": 0.2}, {"top_eV": 1.25, "neighbours_at_the_top_Å": "B 2.11, B 2.22, N 2.30, B 2.41, N 2.51", "next_site_eV": 0.25, "neighbours_there_Å": "N 2.12, N 2.15, B 2.31, N 2.41, N 2.44, N 2.56, B 2.59", "guest_moves_Å": 3.8, "film's_largest_move_Å": 0.3, "lesser_sites_passed": 1}, {"top_eV": 0.46, "neighbours_at_the_top_Å": "N 2.03, N 2.05, N 2.15, B 2.21, N 2.42", "next_site_eV": 0.0, "neighbours_there_Å": "N 1.97, N 2.10, B 2.11, N 2.13, B 2.19, N 2.21", "guest_moves_Å": 1.4, "film's_largest_move_Å": 0.2}], "film's_bonds_changed_at_the_end": "none", "lasting_change_in_the_film_eV": 0.0}}, "cell 3": {"search": "166 pulls and 4 bands met 52 sites and 6 converged saddles, in 5,244 force calls, of which the last 3,867 gained little or nothing.", "barrier_eV": {"r²SCAN+rVV10": 1.74, "PBEsol": 1.45, "HSE06": 1.65, "DD-PBE0": 1.67}, "r²SCAN": {"lowest_site": {"film's_bonds_changed": {"broken": {"B–N": 3}, "made": {"B–N": 5}}, "neighbours_Å": "N 1.88, N 2.03, B 2.27", "guest's_Bader_charge_e": 0.86, "cell's_moment_μB": 3.0, "guest's_Hirshfeld_moment_μB": 2.97, "highest_filled_level": {"over_the_film's_valence_edge_eV": 0.04, "share_on_the_guest": 0.49}, "lowest_empty_level": {"over_the_film's_valence_edge_eV": 1.62, "share_on_the_guest": 0.72}, "film's_strain_energy_eV": -2.12, "atoms_within_3.6_Å_of_the_guest_xyz": "N -0.95 -1.45 -0.72; N 0.38 1.97 0.33; B -0.01 -1.34 1.83; B -1.06 1.98 0.59; B -0.44 -1.70 -1.99; B -1.83 -1.98 0.25; B 0.80 2.41 -1.05; N -1.98 1.86 -0.52; N -1.42 -1.86 1.62; N 1.02 -2.39 1.34; B 1.24 2.18 1.53; N -0.26 -0.50 -2.90; B 2.05 -2.16 0.29; N 0.31 -0.43 3.03; N 1.93 -2.26 -1.16; B -3.07 0.94 -0.19; B 1.02 0.10 -3.10; N -0.18 2.52 -2.08; B -1.55 2.38 -1.81; N -1.65 2.33 1.84; N 2.39 -0.23 -2.59; B 0.07 1.00 3.46"}, "highest_top": {"distance_from_the_lowest_site_Å": 7.1, "film's_bonds_changed_since_then": "none", "neighbours_Å": "B 2.11, B 2.12, B 2.15, N 2.18, B 2.25, N 2.32, N 2.41", "guest's_Bader_charge_e": 0.9, "cell's_moment_μB": 3.0, "guest's_Hirshfeld_moment_μB": 2.84, "highest_filled_level": {"over_the_film's_valence_edge_eV": -0.66, "share_on_the_guest": 0.65}, "lowest_empty_level": {"over_the_film's_valence_edge_eV": 1.03, "share_on_the_guest": 0.61}, "film's_strain_energy_eV": -2.41, "atoms_within_3.6_Å_of_the_guest_xyz": "B 0.19 0.75 1.96; B 0.70 1.97 -0.34; B 0.55 0.27 -2.06; N 1.48 1.06 -1.20; B -1.70 -1.32 0.67; N 0.65 1.93 1.12; N -2.19 0.03 1.00; N 0.93 -0.47 2.22; N -1.85 -1.63 -0.74; N -0.69 0.91 -2.35; N -0.76 -2.08 1.48; N 0.86 -1.05 -2.55; B 0.03 -1.57 2.65; N -0.94 1.02 2.87; B -2.04 0.58 -2.41; B -1.14 -2.71 -1.38; N -0.13 3.06 -1.16; B -2.14 0.38 2.48; B 2.93 0.82 -1.39; B -0.17 -3.28 0.88; B -0.96 2.44 -2.36; B 2.44 -0.25 2.54; N 3.24 -0.02 1.50"}, "hops": [{"top_eV": 1.26, "neighbours_at_the_top_Å": "N 2.17, B 2.19, N 2.26, B 2.49, N 2.61", "next_site_eV": 0.45, "neighbours_there_Å": "N 2.10, N 2.16, B 2.26, N 2.29, B 2.74", "guest_moves_Å": 3.6, "film's_largest_move_Å": 0.3, "lesser_sites_passed": 1}, {"top_eV": 1.01, "neighbours_at_the_top_Å": "N 2.09, N 2.14, B 2.27", "next_site_eV": 0.68, "neighbours_there_Å": "N 1.98, B 2.03, N 2.08, N 2.11, N 2.12", "guest_moves_Å": 4.0, "film's_largest_move_Å": 0.3, "lesser_sites_passed": 2}, {"neighbours_at_the_top_Å": "B 2.11, B 2.12, B 2.15, N 2.18, B 2.25, N 2.32, N 2.41", "next_site_eV": 0.58, "neighbours_there_Å": "N 2.06, N 2.17, N 2.24, N 2.56", "guest_moves_Å": 4.0, "film's_largest_move_Å": 0.4, "lesser_sites_passed": 3}, {"top_eV": 1.48, "neighbours_at_the_top_Å": "B 2.13, N 2.21, N 2.28", "next_site_eV": 0.95, "neighbours_there_Å": "N 2.06, N 2.09, B 2.24, B 2.27", "guest_moves_Å": 3.6, "film's_largest_move_Å": 0.5, "lesser_sites_passed": 1}], "film's_bonds_changed_at_the_end": "none", "lasting_change_in_the_film_eV": 0.0}}}, "run_times": ["further relaxations at one charge, in r²SCAN at the searches' cutoff, in our DFT code, 3 runs (133 atoms): 142 to 243 s each on one H100.", "a stretch of the search for hops, in r²SCAN at the searches' cutoff, in our DFT code, 4 runs (133 atoms): 926 to 2,724 s each on one H100.", "searches for saddles and their ends with a learned potential, and not DFT, 2 runs (133 atoms): 223 to 344 s each on one shared H100.", "saddles from proposed paths, in r²SCAN at the searches' cutoff, in our DFT code (133 atoms): 350 s on one H100.", "bands that could complete a lower chain, in r²SCAN at the searches' cutoff, in our DFT code (133 atoms): 82 s on one H100.", "single points in r²SCAN, with the search for lower states, in our DFT code, 12 runs (132 to 133 atoms): 61 to 845 s each on 8 vCPUs (AMD EPYC 9755).", "single points in r²SCAN, then r²SCAN+rVV10, then PBEsol, with the search for lower states, in our DFT code, 7 runs (133 atoms): 165 to 289 s each on 8 vCPUs (AMD EPYC 9755).", "single points in HSE06, then DD-PBE0, with the search for lower states, in our DFT code, 7 runs (133 atoms): 27 to 42 s each on one H100.", "relaxations of the film with the guest taken out, in r²SCAN at the searches' cutoff, in our DFT code, 3 runs (132 atoms): 248 to 526 s each on 4 vCPUs (AMD EPYC 9755)."]}